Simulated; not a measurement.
{"formula": "Pd4Pt5Cu", "space_group": "P4/mmm", "property": "electric field gradients and quadrupole couplings", "method": {"name": "r²SCAN", "program": "our DFT code", "known_error": "These runs use our DFT code's usual PAW data, as the ground state did."}, "notes": ["The gradients are for atoms at rest. Vzz is the tensor's principal value of largest size. A coupling is the size of eQVzz/h, for the isotope's tabulated quadrupole moment Q (Stone, IAEA, INDC(NDS)-0833, 2021). A site's number counts its element's sites in the structure's order.", "Spin–orbit coupling is left out, which can move the gradients at and beside Pt. In our tests it moved some heavy elements' by next to nothing, and Bi's in Bi₂Se₃ by over half.", "The gradients are those of the magnetic state, whose order, uneven filling of the orbitals or slight distortion can give a site a gradient or an asymmetry that the structure's symmetry forbids. Where it makes a site's atoms differ, the largest is given. An NQR line leaves out the hyperfine field of that order, which would split it."], "caution": "Some of these results are doubtful; see the notes after them.", "values": {"sites": {"Pd1": {"Vzz_1e21_V_per_m2": 1.6, "asymmetry": 0.0, "isotope": "105Pd", "quadrupole_coupling_size_MHz": 25.6, "highest_NQR_line_MHz": 7.68}, "Pd2": {"Vzz_1e21_V_per_m2": 1.5, "asymmetry": 0.0, "isotope": "105Pd", "quadrupole_coupling_size_MHz": 23.9, "highest_NQR_line_MHz": 7.17}, "Pt1": {"Vzz_1e21_V_per_m2": -0.67, "asymmetry": 0.0, "Vzz_axis": "along c"}, "Pt2": {"Vzz_1e21_V_per_m2": -0.38, "asymmetry": 0.0, "Vzz_axis": "along c"}, "Pt3": {"Vzz_1e21_V_per_m2": 0.45, "asymmetry": 0.0, "Vzz_axis": "along c"}, "Cu": {"Vzz_1e21_V_per_m2": -0.7, "asymmetry": 0.0, "isotope": "63Cu", "quadrupole_coupling_size_MHz": 3.72, "highest_NQR_line_MHz": 1.86}}}, "structure": {"cell": {"a": 2.761, "c": 19.345}, "sites": [["Pd", "2g", 0, 0, 0.102], ["Pd", "2g", 0, 0, 0.3058], ["Pt", "1c", 0.5, 0.5, 0], ["Pt", "2h", 0.5, 0.5, 0.2038], ["Pt", "2h", 0.5, 0.5, 0.4085], ["Cu", "1b", 0, 0, 0.5]], "relaxed_in": "r²SCAN", "starting_structure": "a calculated one from the Alexandria database"}, "ground_state": {"method": "r²SCAN", "program": "our DFT code", "energy_above_hull_meV_per_atom": 21, "magnetic_order": "ferromagnetic", "kind_of_order_is_decided_in_this_method": false}, "notes_on_the_results": {"notes": ["At Pt1, a coarser mesh of k-points changes the gradient by 15%.", "At Pt2, a coarser mesh of k-points changes the gradient by 19%.", "At Pt3, a coarser mesh of k-points changes the gradient by 5%.", "By Löwdin's projections in our DFT code, Pt1's d orbitals hold 8.95 electrons, and dxy + dx²−y² − (dxz + dyz)/2 − dz² is −0.06, with z along the axis of Vzz; Pt2's d orbitals hold 8.95 electrons, and dxy + dx²−y² − (dxz + dyz)/2 − dz² is −0.05, with z along the axis of Vzz; Pt3's d orbitals hold 9.06 electrons, and dxy + dx²−y² − (dxz + dyz)/2 − dz² is −0.11, with z along the axis of Vzz. These counts move charge from anions to cations, so they compare only between sites with like neighbours, and to about 0.03 electron. A positive imbalance makes Vzz more positive, but uneven p orbitals, which aren't counted, often outweigh it.", "The gradient at Pd1, Pd2, Pt1, Pt2 and Pt3 is what is left of large parts that cancel. In our repeats of gradients over 0.3 × 10²¹ V/m² that passed our other checks, our DFT code's and VASP's sizes differed by over a quarter at 3 of 36 sites of Pd.", "At Pd1, Pd2 and Cu, a coarser mesh of k-points may change the gradient by up to a quarter, or by 0.04 × 10²¹ V/m² where it is small.", "We haven't compared a gradient at Pt1, Pt2 and Pt3 with measurement, so the known error doesn't cover it.", "The remaining notes are on the crystal's structure and ground state.", "The magnetic order is undecided, since the lowest states are too close to rank with confidence. DFT often gives a metal weak moments that the real one lacks, so this one's may not be real.", "The moments vanish in a run with spin–orbit coupling, so the magnetic order that is given may exist only without it."]}, "run_times": {"this_property": ["Our DFT code, r²SCAN single point with electric field gradients (10 atoms, 2,646 k-points, spin-polarised): 68 s on 16 vCPUs (Intel Xeon).", "Our DFT code, r²SCAN single point with electric field gradients on a coarser k-mesh as a check (10 atoms, 1,296 k-points, spin-polarised): 3.2 min on 4 vCPUs (Intel Xeon).", "Our DFT code, r²SCAN single point (10 atoms, 676 k-points, spin-polarised): 37 s on 16 vCPUs (AMD EPYC).", "Together these used 41 vCPU-minutes."]}}